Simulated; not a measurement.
{"formula": "P2S7", "space_group": "P-1", "property": "refractive index and optical absorption", "method": {"name": "r²SCAN+rVV10 by independent particles, moved to HSE06's gap, without excitons, local fields, phonons or spin–orbit coupling", "program": "dft", "known_error": "In our tests on 54 crystals with direct gaps over 1.2 eV, it missed the refractive index measured below the gap by 3% on average, while Abbe numbers were about a quarter too high, and absorption near the edge was often only half the measured."}, "notes": ["Local fields would lower the index and the absorption most for light polarised perpendicular to its chains.", "The onsets share the error of HSE06's gap. In our tests on 150 semiconductors to which it gave 1 to 4 eV, HSE06 missed the measured gap by 0.3 eV on average, and was up to about 1 eV too narrow in ionic ones.", "Coordinates of k are in the reciprocal axes of the conventional cell.", "The remaining notes are on the crystal's structure and ground state.", "The gap in r²SCAN+rVV10 is typically 20 to 30% too narrow, by our tests."], "values": {"refractive_index_at_long_wavelengths": 2.37, "electronic_permittivity": 5.62, "refractive_index_at_589_nm": 2.52, "refractive_index_at_589_nm_by_polarisation": {"at 22° from c": 2.37, "at 20° from a": 2.4, "at 21° from b": 2.78}, "birefringence_at_long_wavelengths": 0.331, "birefringence_at_589_nm": 0.408, "abbe_number": 10, "onset_of_direct_absorption_at_1_per_μm_eV": 2.84, "onset_above_band_gap_eV": 0.11, "onset_of_direct_absorption_at_10_per_μm_eV": 3.27, "direct_absorption_at_589_nm_per_μm": 0, "efficiency_of_an_ideal_solar_cell_0.5_μm_thick_by_direct_absorption_percent": 5.9}, "structure": {"cell": {"a": 6.018, "b": 6.497, "c": 11.102, "alpha": 82.86, "beta": 89.82, "gamma": 85.2}, "sites": [["P", "2i", 0.0546, 0.1703, 0.0644], ["P", "2i", 0.3698, 0.198, 0.5056], ["S", "2i", 0.1567, 0.8474, 0.087], ["S", "2i", 0.1489, 0.7716, 0.7863], ["S", "2i", 0.2426, 0.2507, 0.6774], ["S", "2i", 0.2836, 0.3618, 0.0487], ["S", "2i", 0.2728, 0.4318, 0.3891], ["S", "2i", 0.2834, 0.9, 0.472], ["S", "2i", 0.3747, 0.9915, 0.7872]], "relaxed_in": "r²SCAN+rVV10", "starting_structure": "a calculated one from the Materials Project"}, "ground_state": {"method": "r²SCAN+rVV10", "program": "dft", "energy_above_hull_meV_per_atom": 0, "magnetic_order": "none"}, "notes_on_the_results": {"notes": ["Every transition is moved up by 0.72 eV, which makes the least direct gap 2.83 eV, as in HSE06. The band gap in HSE06 is 2.73 eV, and without phonons nothing is absorbed between the two.", "The transition across r²SCAN+rVV10's least direct gap, at the zone-boundary point k = (0.5, 0, −0.5), is weak: its Kane energy 2|p|²/m is 0.40 eV, as a mean over polarisations. The first transition at that point whose mean Kane energy is 1 eV or more lies 0.97 eV higher.", "Some polarisation reaches 1 per μm at 2.83 eV, and at 3.06 eV all of them do, a spread of 0.22 eV. The first polarisation lies at 29° from b and the last at 31° from c, 86° apart.", "Up to 10 eV, the mean ε₂, smoothed, has peaks of 6.2 at 5.8 eV and 8.2 at 9.4 eV.", "Sunlight (AM1.5G) offers 3.7 mA/cm² above the band gap of 2.73 eV, of which a film 500 nm thick on a mirror, with no reflection at its front, absorbs 2.7 by direct transitions. With only the radiative loss of a perfect absorber with that gap, a film's efficiency would be 5.9%."]}, "run_times": {"this_property": ["HSE06 single point with band energies (18 atoms, 24 k-points, bands at 4 k-points): 16 s on 32 vCPUs (AMD EPYC).", "r²SCAN+rVV10 single point with independent-particle optics, 2 runs (18 atoms, 40 k-points): 14 s (1 k-point for the optics, 31 empty bands) and 2.1 min (79 empty bands) on 16 vCPUs (AMD EPYC).", "Together these used 47 vCPU-minutes."]}}